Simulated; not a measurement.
{"fragment": "CoCp", "formula": "CoC5H5", "covered_by": "Si*, 18 in the cell, or 16.1 a nm²", "abbreviations": {"Cp": "cyclopentadienyl, C5H5"}, "face": "CoSi₂(111)", "about": "Part of a network of reactions for the thermal atomic layer deposition of CoSi2 on itself. The slab was cut from the crystal at rev-vdW-DF2's lattice (a = 5.349 Å), and is 10.7 Å thick, with its lowest 50% of atoms held and Si outermost. In rev-vdW-DF2 it had the lowest surface energy of 18 endings of 9 low-index faces that aren't polar, each in its smallest cell, at chemical potentials midway between those of the film's equilibria with its two neighbouring solids. In rev-vdW-DF2's tests of this slab with Cl, CO and an adatom, a finer k-mesh than the energies' moved an energy of adsorption by up to 0.02 eV (1.6%), a wider cell (where the site was the same) by 0.01 eV (1.2%), and more held layers by 0.09 eV (7.5%), where the percentages are of those energies' mean size.", "method": "Plane-wave PAW DFT in our DFT code. rev-vdW-DF2 made the structures and vibrations, from starts that learned potentials proposed, and r²SCAN+rVV10, optB88-vdW and RPBE are single points on those structures. optB88-vdW is close kin to rev-vdW-DF2, so their agreement shows little. RPBE has no dispersion, so it binds large fragments too weakly, to the slab and to each other. A star marks what is adsorbed. Energies are electronic, with no zero-point energy unless they say so. PET-MAD ran with D3 dispersion. The slab is Co36Si72, with its lowest 54 atoms held, in a cell of 1.12 nm² by 30 Å, with a dipole correction. Its k-mesh is 2×2 shifted for structures and 3×3 shifted for energies, which are extrapolated from a Gaussian smearing of 0.2 eV. Each energy had a search for lower electronic states. rev-vdW-DF2's also tested for a magnet, and the other methods have spin only where it found one. In a bond or a structure the slab's atoms are marked (s) and the layer's (l), and z is from the slab's highest atom under the layer alone. Atoms count as bonded within 1.22 times the sum of their covalent radii plus 0.1 Å, and hollows of different stacking aren't told apart. Wavenumbers are with the slab held still, so by the reduced mass the stretch of a bond to one of its atoms is too low, by up to about half where that atom is much the lighter. The layer is held still too, so the stretch of a heavy atom's bond to one of its light atoms can be several times too low. The layer serves as the surface. Its atoms stay near their places in the lowest arrangement found in which all touch the slab, and none of the slab's moves by over about 1.8 Å. Each energy is taken against that layer alone. Whatever the equation names is added to the whole layer. Whether such a layer would form, or last at a process's temperature, isn't tested here.", "the_layer_alone_in_rev-vdW-DF2": {"copies_by_their_bonds": {"Si to 1 Si": 9, "Si to 1 Co and 3 Si": 9}, "contacts_of_bonding_length_between_copies": {"Si–Si": 27}}, "known_errors": ["Against 9 binding energies of H, O and small molecules on Ru, Rh and Ir, derived from measurements, the mean absolute error was 0.33 eV (29% of the mean size) in rev-vdW-DF2, 0.49 (43%) in r²SCAN+rVV10, 0.33 (29%) in optB88-vdW and 0.29 (25%) in RPBE. In rev-vdW-DF2, all of them were too strong. RPBE's error is mostly that of NH₃ and two alkanes, which it binds too weakly or not at all. In rev-vdW-DF2, 7 differences between them of over 0.2 eV (0.61 on average) were 25% off, and 100% had the right sign. So rev-vdW-DF2 missed our pass mark (0.2 eV and 25%, with differences under 50% off and 85% right in sign). Trends between faces are barely tested. No measured case had a halogen, a precursor or a large ligand, or was on Mo or a compound.", "In all 26 whole reactions that were checked against tabulated enthalpies (of metal halides, carbonyls and RuO₄), all four methods put the way from the gaseous precursor to the film too far uphill, by a mean 1.6 to 1.9 eV a molecule (47% to 57% of the mean size). Their spread doesn't show this error, and how it's shared among the steps is unknown.", "That check is of clean faces. Among spectators only two values were checked, water's binding among O on Ru and CO's barrier to burning among O on Rh (with 0.44 of a layer, against the measured 0.5), and the mean absolute error was 0.18 eV (20% of the mean size) in rev-vdW-DF2, 0.33 (37%) in r²SCAN+rVV10, 0.18 (21%) in optB88-vdW and 0.27 (30%) in RPBE. These are too few for a pass.", "A lower arrangement may exist. A fragment that is no step's reactant has seldom had such a start.", "Of 161 random states and tops on covered faces, a search twice as long from another seed found one lower by over 0.1 eV for 29 (18%), by 1.12 eV at most, and only a higher one for 25. It found one for 1 of the 2 that had none.", "In 14 random cases with no spin in the narrower cells, VASP's r²SCAN+rVV10 gave the saddles' heights over their two ends within 0.008 eV of this program's on average (1.0% of their mean size), and 0.04 eV at worst."], "search": "The learned potential PET-MAD relaxed 112 starts, and then 96 changes to the lowest. Another learned potential relaxed the lowest again, with more starts. DFT relaxed 4 of the proposed structures.", "reaction": "Co(solid) + 5 CH4(g) → Co(Cp)* + 7.5 H2(g)", "its_energy_eV": {"covered": {"rev-vdW-DF2": 4.45, "r²SCAN+rVV10": 5.08, "optB88-vdW": 4.49, "RPBE": 5.73, "range": "1.28 eV, 26% of their mean size (0.63 eV without RPBE)", "signs": "agree"}, "clean": {"rev-vdW-DF2": 4.06, "r²SCAN+rVV10": 4.7, "optB88-vdW": 4.16, "RPBE": 5.32}}, "rise_from_the_clean_face_eV": {"rev-vdW-DF2": 0.39, "r²SCAN+rVV10": 0.38, "optB88-vdW": 0.33, "RPBE": 0.4, "range": "0.07 eV, 19% of their mean size (0.06 eV without RPBE)", "signs": "agree"}, "in_rev-vdW-DF2": {"bonded": "Co to 4 Si", "bonded_on_the_clean_face": "Co to 3 Co and 4 Si", "bonds_to_the_slab_Å": {"Co1–Si(l)": [2.29, 2.38, 2.38, 2.39]}, "own_bonds_Å": {"Co1–C2": 2.1, "Co1–C4": 2.1, "C2–C4": 1.43, "Co1–C6": 2.1, "C4–C6": 1.43, "Co1–C8": 2.1, "C6–C8": 1.43, "Co1–C10": 2.1, "C2–C10": 1.43, "C8–C10": 1.44}, "bader_charge_e": -0.06, "bader_charges_e": {"Co1": 0.04, "C2": -0.1, "C4": -0.1, "C6": -0.1, "C8": -0.1, "C10": -0.1}, "work_function_eV": {"the_layer_alone": 5.13, "with_it": 4.1}, "wavenumbers_cm-1": "33 65 72 159 180 181 321 340 369 564 565 811 811 820 826 842 903 904 986 994 1044 1044 1102 1243 1334 1335 1399 1401 3125 3126 3137 3137 3144", "structure_Å": "Co1 0.00 0.00 3.55; C2 1.11 -0.48 5.28; H3 2.10 -0.92 5.33; C4 -0.13 -1.20 5.27; H5 -0.24 -2.29 5.27; C6 -1.19 -0.24 5.27; H7 -2.26 -0.46 5.30; C8 -0.62 1.06 5.26; H9 -1.17 2.00 5.27; C10 0.81 0.92 5.26; H11 1.54 1.72 5.27; Si(l) 0.01 2.11 2.45; Si(l) 0.00 0.00 1.27; Si(l) 1.83 -1.06 2.45; Si(l) -1.83 -1.07 2.45"}, "run_times": ["a search for a fragment's layers with the learned potential PET-MAD (134 atoms): 4,875 s on 16 vCPUs (AMD EPYC).", "anneals by molecular dynamics, and relaxations with a learned potential, and not DFT (126 atoms): 145 s on one shared H100.", "relaxations with a learned potential, and not DFT, 2 runs (126 to 137 atoms): 2 to 22 s each on one shared H100.", "rev-vdW-DF2 relaxation of a slab in our DFT code, 7 runs (126 to 137 atoms): 55 to 776 s each on 16 vCPUs (AMD EPYC, Intel Xeon).", "rev-vdW-DF2 single point on a slab in our DFT code, with a search for lower electronic states, 4 runs (126 to 137 atoms): 33 to 584 s each on 16 vCPUs (AMD EPYC, Intel Xeon).", "a search for a fragment's poses with the learned potential PET-MAD (137 atoms): 748 s on 16 vCPUs (AMD EPYC).", "r²SCAN+rVV10 single point on a slab in our DFT code, with a search for lower electronic states, 2 runs (126 to 137 atoms): 220 to 251 s each on 16 vCPUs (AMD EPYC, Intel Xeon).", "optB88-vdW single point on a slab in our DFT code, with a search for lower electronic states, 2 runs (126 to 137 atoms): 64 to 294 s each on 16 vCPUs (AMD EPYC, Intel Xeon).", "RPBE single point on a slab in our DFT code, with a search for lower electronic states, 2 runs (126 to 137 atoms): 60 to 75 s each on 16 vCPUs (AMD EPYC).", "rev-vdW-DF2 force constants of an adsorbate by finite differences in our DFT code, 2 runs (137 atoms): 1,794 to 2,254 s each on 16 vCPUs (Intel Xeon)."]}